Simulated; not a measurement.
{"formula": "Ca2Au3In4Si2", "space_group": "Cmmm", "property": "plasma frequency and Fermi velocity", "method": {"name": "r²SCAN", "program": "The DFT code and BoltzTraP2 26.3.1", "known_error": "In our tests on 28 metals, its plasma frequencies missed the measured ones by 13% in the median and were mostly too high, most of all in the magnets Fe and FeSn, at 1.7 and 2.6 times the measured."}, "notes": ["BoltzTraP2 interpolated the bands from 2645 irreducible k-points. The sums over the Fermi surface are at 300 K, without spin–orbit coupling. The plasma frequency is Drude's, unscreened. All electrons are taken to have one mean free path λ, which isn't calculated. Correlations that make electrons heavier are left out."], "values": {"plasma_frequency_eV": 5.38, "rms_fermi_velocity_1e5_m_per_s": 8.51, "resistivity_times_mean_free_path_1e-16_ohm_m2": 15.0, "lowest_plasma_frequency_eV": 4.1, "highest_plasma_frequency_eV": 6.23, "resistivity_times_mean_free_path_along_best_axis_1e-16_ohm_m2": 11.4, "resistivity_times_mean_free_path_along_worst_axis_1e-16_ohm_m2": 24.0}, "structure": {"cell": {"a": 4.332, "b": 25.831, "c": 4.474}, "sites": [["Ca", "4i", 0, 0.1828, 0], ["Au", "2a", 0, 0, 0], ["Au", "4j", 0, 0.3635, 0.5], ["In", "4i", 0, 0.4306, 0], ["In", "4j", 0, 0.0665, 0.5], ["Si", "4j", 0, 0.2709, 0.5]], "relaxed_in": "r²SCAN", "starting_structure": "a calculated one, made by putting other elements into a structure from the Materials Project or the Crystallography Open Database and relaxing it with the learned potential PET-OMat"}, "ground_state": {"method": "r²SCAN", "program": "dft", "energy_above_hull_meV_per_atom": 39, "magnetic_order": "none"}, "notes_on_the_results": {"notes": ["The plasma frequency is 6.23 eV along a, 5.57 along c and 4.10 along b, with a root mean square of 5.38. On their own k-mesh, these sums have 0.35 states per eV and atom at the Fermi level.", "The resistivity times λ is 11.4 × 10⁻¹⁶ Ω m² along a, 14.2 along c and 24.0 along b, with a harmonic mean of 15.0."]}, "run_times": {"this_property": ["r²SCAN single point with band energies, 10 runs (11 atoms, 243 k-points): from 6 s (bands at 160 k-points) to 28 s (bands at 1,323 k-points) on 16 vCPUs (AMD EPYC), summing to 2.8 min.", "BoltzTraP2, band interpolation and Boltzmann transport, 5 runs (11 atoms, 6 bands): from 5 s (85 irreducible k-points) to 45 s (2,645 irreducible k-points) on 4 vCPUs (AMD EPYC), summing to 76 s.", "Together these used 50 vCPU-minutes."]}}